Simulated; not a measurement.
{"formula": "CoInSn", "space_group": "F-43m", "property": "Mössbauer parameters", "of": {"nucleus": "119Sn"}, "method": {"name": "r²SCAN", "program": "dft", "known_error": "In our tests its isomer shifts missed 27 measured ones by 0.12 mm/s on average, and its splittings were typically a quarter off, and too large for tin(II)."}, "notes": ["The parameters are for atoms at rest. Velocities are for the γ ray of 23.87 keV. The splitting has the sign of eQVzz, for the excited level's tabulated quadrupole moment Q of −132 mb (Stone, IAEA, INDC(NDS)-0833, 2021).", "The hyperfine field rests on the calculated magnetic order, leaves out its orbital and dipolar parts, and isn't given as a value. At Sb in Pd₂MnSb it was 15% too large (Phys. Rev. C 13, OSTI 7362589).", "The isomer shift is against CaSnO₃ or SnO₂, from the density at the nucleus by a straight line that is fitted to the measured shifts of 27 sites. How well it ranks similar crystals hasn't been tested.", "Spin–orbit coupling is left out, which can move the gradients at and beside In and Sn. In our tests it moved some heavy elements' by next to nothing, and Bi's in Bi₂Se₃ by over half.", "The gradients are those of the magnetic state, whose order, uneven filling of the orbitals or slight distortion can give a site a gradient or an asymmetry that the structure's symmetry forbids.", "The remaining notes are on the crystal's structure and ground state.", "r²SCAN puts the magnetic metals Cr, Fe and Co too low in energy beside many of their compounds, so one that has been made can seem unstable, most of all where that element is among its competing phases. r²SCAN puts grey tin, the reference for Sn, about 0.1 eV per atom too far below white tin, the metal (against the real difference in Mehl et al., arXiv:2010.07168). So a metal's formation energy can be about 0.1 eV too high for each Sn atom, as our fit to measured intermetallics also finds, with a wide scatter. That changes its energy above the hull only where elemental Sn is a competing phase."], "caution": "The crystal's structure or ground state is in some doubt; see the notes after the results.", "structure": {"cell": {"a": 6.155}, "sites": [["Co", "4a", 0, 0, 0], ["In", "4c", 0.25, 0.25, 0.25], ["Sn", "4d", 0.75, 0.75, 0.75]], "relaxed_in": "r²SCAN", "starting_structure": "a calculated one from the Open Quantum Materials Database"}, "values": {"sites": {"Sn": {"isomer_shift_mm_per_s": 1.75, "quadrupole_splitting_mm_per_s": -0.06, "Vzz_1e21_V_per_m2": 0.72, "asymmetry": 0.43, "Vzz_axis": "along ⟨100⟩", "contact_hyperfine_field_T": null}}}, "ground_state": {"method": "r²SCAN", "program": "dft", "energy_above_hull_meV_per_atom": 82, "magnetic_order": "antiferromagnetic"}, "notes_on_the_results": {"notes": ["At Sn the calculation gives a contact hyperfine field of zero.", "By Löwdin's projections, Sn's valence shell holds 1.32 s and 2.68 p electrons, of which the p orbital along the axis of Vzz holds 0.89 electrons, and the two across it 0.90 each on average. These counts move charge from anions to cations, so they compare only between sites with like neighbours, and to about 0.03 electron. In our tests an imbalance of under 0.2 electron followed the gradient poorly. In a few test crystals an s electron was worth about +3.6 mm/s of shift, and a p electron −0.4.", "The structure's symmetry would allow no gradient at Sn, but the magnetic order, or a distortion too slight to be shown, breaks that symmetry.", "The remaining notes are on the crystal's structure and ground state.", "Only some starts reach its moments, and DFT often gives such a metal moments that the real one lacks, so this one's may not be real."]}, "run_times": {"this_property": ["r²SCAN single point with electric field gradients, 2 runs (12 atoms, spin-polarised): 73 s (392 k-points) and 2.5 min (864 k-points) on 16 vCPUs (Intel Xeon).", "r²SCAN single point (12 atoms, 1,024 k-points, spin-polarised): 3.2 min on 16 vCPUs (Intel Xeon).", "Together these used 1.8 vCPU-hours."]}}